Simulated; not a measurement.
{"formula": "Sc2MgCo2", "space_group": "P4/m", "property": "Bader charges", "method": {"name": "r²SCAN, with Bader's analysis of the density", "program": "our DFT code", "known_error": "In our tests on over 100 crystals, our DFT code's and VASP's mean charges of an element differed by 0.01 e in the median, and by about 0.3 e at most, in perchlorates, where our DFT code's match a calculation with all the electrons."}, "notes": ["Sites are numbered by element in the order of the structure's list, and are given only where an element's atoms differ by 0.05 e or more.", "A Bader charge is not an oxidation state: in a salt it's usually smaller, and in an alloy it also counts how the atoms share the space.", "Our own script averages the atoms' charges, and gives any maximum of the density on a bond between two like atoms of a non-metal or metalloid to those atoms.", "Electrons between the atoms, as in an electride, count as an atom's unless the density has a maximum there.", "The remaining notes are on the crystal's structure and ground state.", "r²SCAN puts the magnetic metals Cr, Fe and Co too low in energy beside many of their compounds, so one that has been made can seem unstable, most of all where that element is among its competing phases.", "r²SCAN can give a metal moments that are too large, or that the real one lacks, and can choose the wrong order."], "values": {"mean_charges_e": {"Sc": 1.4, "Mg": 1.28, "Co": -2.04}, "charges_of_unlike_sites_e": {"Mg1": 1.14, "Mg2": 1.42}, "mean_basin_volumes_Å3": {"Sc": 11.9, "Mg": 8.7, "Co": 27.2}}, "structure": {"cell": {"a": 7.209, "c": 3.342}, "sites": [["Sc", "4j", 0.1437, 0.3364, 0], ["Mg", "1b", 0, 0, 0.5], ["Mg", "1d", 0.5, 0.5, 0.5], ["Co", "4k", 0.1554, 0.6223, 0.5]], "relaxed_in": "r²SCAN", "starting_structure": "a calculated one from the Alexandria database"}, "ground_state": {"method": "r²SCAN", "program": "our DFT code", "energy_above_hull_meV_per_atom": 125, "magnetic_order": "ferromagnetic"}, "notes_on_the_results": {"notes": ["The remaining notes are on the crystal's structure and ground state.", "The crystal's relaxation began in space group P4/mbm with 10 atoms in the primitive cell, and didn't keep that symmetry."]}, "run_times": {"this_property": ["Our DFT code, r²SCAN single point with Bader charges (20 atoms, 256 k-points, spin-polarised): 1.9 min on 16 vCPUs (Intel Xeon)."]}}